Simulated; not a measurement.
{"formula": "MnHP2O7", "space_group": "P2_1/c", "property": "a calculation that gave no result", "of": {"calculation": "magnetocrystalline anisotropy", "settings": {"functional": "r2SCAN", "self-consistent": false}}, "method": {"name": "magnetocrystalline anisotropy, for the crystal as relaxed in r²SCAN+U (U = 1.7 eV on Mn)", "program": "dft"}, "notes": ["The remaining notes are on the crystal's structure and ground state.", "In our tests on oxides, the gap in r²SCAN with a U missed measured ones by 0.5 eV on average, and was about as often too wide as too narrow.", "r²SCAN+U can choose the wrong magnetic order, or give one to a crystal that really has none."], "structure": {"cell": {"a": 4.943, "b": 12.65, "c": 8.598, "beta": 113.48}, "sites": [["Mn", "4e", 0.133, 0.1265, 0.0059], ["H", "4e", 0.4835, 0.1708, 0.609], ["P", "4e", 0.1777, 0.6762, 0.2415], ["P", "4e", 0.4024, 0.0377, 0.7516], ["O", "4e", 0.0762, 0.1499, 0.2084], ["O", "4e", 0.0915, 0.7486, 0.5929], ["O", "4e", 0.1904, 0.0999, 0.8035], ["O", "4e", 0.254, 0.5694, 0.1652], ["O", "4e", 0.3065, 0.5123, 0.5974], ["O", "4e", 0.4534, 0.0916, 0.6063], ["O", "4e", 0.4586, 0.709, 0.388]], "relaxed_in": "r²SCAN+U (U = 1.7 eV on Mn)", "starting_structure": "a measured one from the Crystallography Open Database"}, "ground_state": {"method": "r²SCAN+U", "program": "dft", "energy_above_hull_meV_per_atom": 0, "magnetic_order": "antiferromagnetic"}, "notes_on_the_results": {"notes": ["The anisotropy is not settled, since the spins' response to spin–orbit coupling comes out unstable. An unstable response may be the method's fault, or the calculated collinear order may be no minimum."]}, "run_times": {"this_calculation": ["r²SCAN single point with force-theorem magnetic anisotropy, stopped by an error, 3 runs (88 atoms, 12 k-points, spin-polarised): 5.8 to 11 min each on 16 vCPUs (AMD EPYC), summing to 24 min."]}}